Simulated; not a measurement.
{"formula": "La2SiO5", "space_group": "P2_1/c", "property": "surface energy and band edges", "of": {"face": "(1 0 -2)", "termination": "O, with O at 0.28 Å and O at 0.41 Å beneath it as cut"}, "method": {"name": "r²SCAN on a slab, with HSE06 for the band edges that are marked so", "program": "dft", "known_error": "In our tests on ten faces, ionisation energies were on average 0.4 eV off in HSE06 and 0.8 in r²SCAN, and up to 1.1 and 1.7 too low (MgO), and seven faces' affinities 0.3 and 0.4 eV off on average, and up to 0.9 and 1.2; the surface energy is untested."}, "notes": ["The band edges are the crystal's own, and leave out the face's states in the gap.", "The cut breaks 11.3 La–O (2.46 to 2.58 Å) bonds per nm², for the two new faces together.", "The slab is bare and stoichiometric. A learned potential (PET-OMat) chose its cut and starting positions, from which r²SCAN relaxed it, with its middle held. A reconstruction may have been missed.", "The remaining notes are on the crystal's structure and ground state.", "A crystal with this formula and space group has been made, but this one began from another, predicted structure, and needn't have the same arrangement of atoms.", "The gap in r²SCAN is typically 20 to 30% too narrow, by our tests."], "values": {"surface_energy_J_per_m2": 0.55, "ionisation_energy_eV": 6.65, "electron_affinity_eV": 1.67, "ionisation_energy_hse06_eV": 7.39, "electron_affinity_hse06_eV": 1.31, "gap_at_face_eV": 4.83, "filled_surface_states_above_valence_top_eV": 0.15, "tensile_surface_stress_averaged_over_directions_N_per_m": 1.3, "outer_atoms_move_out_from_slab_middle_A": {"O": -0.09}}, "structure": {"cell": {"a": 4.28, "b": 10.501, "c": 10.494, "beta": 90.72}, "sites": [["La", "4e", 0.2398, 0.0626, 0.139], ["La", "4e", 0.2447, 0.7081, 0.0787], ["Si", "4e", 0.3325, 0.1359, 0.7004], ["O", "4e", 0.2322, 0.2476, 0.2987], ["O", "4e", 0.2336, 0.5137, 0.2216], ["O", "4e", 0.2471, 0.5973, 0.4821], ["O", "4e", 0.2617, 0.1863, 0.5557], ["O", "4e", 0.2928, 0.6339, 0.7675]], "relaxed_in": "r²SCAN", "starting_structure": "a calculated one from the Alexandria database", "slab": {"atoms": 192, "thickness_A": 20.0, "surface_cell": {"a": 10.5, "b": 13.46, "gamma": 90.0}}}, "ground_state": {"method": "r²SCAN", "program": "dft", "energy_above_hull_meV_per_atom": 66, "magnetic_order": "none"}, "notes_on_the_results": {"notes": ["The remaining notes are on the crystal's structure and ground state.", "The crystal lies 66 meV per atom above another structure of this formula, one from the Materials Project in space group P2_1/c too but with its atoms arranged differently."]}, "run_times": {"this_property": ["The learned potential PET-OMat, first guess at the structure, which DFT may not use (32 atoms): 9 s on 4 vCPUs (Intel Xeon).", "The learned potential PET-OMat, screening and relaxations of candidate slabs, 3 runs (at most 128 atoms): from 4.1 min (1 face) to 16 min (13 faces) on 16 vCPUs (AMD EPYC), summing to 28 min.", "r²SCAN relaxation in a fixed cell, 9 runs (4 k-points, cell with vacuum): from 66 s (96 atoms, 6 steps) to 7.8 min (160 atoms, 9 steps) on 16 vCPUs (Intel Xeon), summing to 29 min.", "r²SCAN single point, 13 runs (cell with vacuum): from 28 s (128 atoms, 2 k-points) to 2.6 min (192 atoms, 4 k-points) on 16 vCPUs (Intel Xeon), summing to 18 min.", "r²SCAN single point, 3 runs (32 atoms): from 18 s (28 k-points) to 30 s (32 k-points) on 4 vCPUs, summing to 71 s.", "r²SCAN single point with band energies, 4 runs (4 k-points, cell with vacuum): from 7.4 min (160 atoms, bands at 14 k-points) to 10 min (192 atoms, bands at 12 k-points) on 16 vCPUs (Intel Xeon), summing to 34 min.", "r²SCAN single point with band energies, 2 runs (32 atoms, bands at 1 k-point): 12 s (12 k-points) and 14 s (20 k-points) on 4 vCPUs (Intel Xeon).", "HSE06 single point with band energies (32 atoms, 12 k-points, bands at 3 k-points): 60 s on 16 vCPUs (Intel Xeon).", "HSE06 single point, 4 runs (cell with vacuum): from 4.1 min to 8.6 min (both of those: 128 atoms, 2 k-points) on 16 vCPUs (Intel Xeon), summing to 26 min.", "Together these used 36 vCPU-hours.", "These runs were for 5 cuts of its faces together."]}}